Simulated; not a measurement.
{"formula": "Sr2NiF6", "space_group": "P4_2/mnm", "property": "Bader charges", "method": {"name": "r²SCAN+U (U = 2.4 eV on Ni), with Bader's analysis of the density", "program": "our DFT code", "known_error": "In our tests on over 100 crystals, our DFT code's and VASP's mean charges of an element differed by 0.01 e in the median, and by about 0.3 e at most, in perchlorates, where our DFT code's match a calculation with all the electrons."}, "notes": ["A Bader charge is not an oxidation state: in a salt it's usually smaller, and in an alloy it also counts how the atoms share the space.", "Our own script averages the atoms' charges, and gives any maximum of the density on a bond between two like atoms of a non-metal or metalloid to those atoms.", "The remaining notes are on the crystal's structure and ground state.", "In our tests on five chlorides and bromides, the gap in r²SCAN with a U was up to 1.5 eV too narrow. We have tested no fluoride, whose gap may be several eV too narrow.", "r²SCAN+U can choose the wrong magnetic order, or give one to a crystal that really has none."], "caution": "The crystal's structure or ground state is in some doubt; see the notes after the results.", "structure": {"cell": {"a": 5.235, "c": 10.658}, "sites": [["Sr", "4e", 0, 0, 0.3346], ["Ni", "2a", 0, 0, 0], ["F", "4f", 0.2742, 0.2742, 0], ["F", "8j", 0.3202, 0.3202, 0.3554]], "relaxed_in": "r²SCAN+U (U = 2.4 eV on Ni)", "starting_structure": "a calculated one from the Alexandria database"}, "values": {"mean_charges_e": {"Sr": 1.72, "Ni": 1.51, "F": -0.82}, "mean_basin_volumes_Å3": {"Sr": 17.5, "Ni": 9.1, "F": 17.0}}, "ground_state": {"method": "r²SCAN+U", "program": "our DFT code", "energy_above_hull_meV_per_atom": 118, "magnetic_order": "ferromagnetic", "kind_of_order_is_decided_in_this_method": false}, "notes_on_the_results": {"notes": ["The remaining notes are on the crystal's structure and ground state.", "The magnetic order is undecided, since the lowest states are too close to rank with confidence."]}, "run_times": {"this_property": ["Our DFT code, r²SCAN+U single point with Bader charges (18 atoms, 128 k-points, spin-polarised): 63 s on 4 vCPUs (AMD EPYC)."]}}